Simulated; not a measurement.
{"formula": "Ba3MgNb2O9", "space_group": "P-3m1", "property": "orbital make-up of the electronic states", "method": {"name": "r²SCAN, with Löwdin's projections of the states", "program": "our DFT code", "known_error": "In our tests on 61 crystals, our DFT code and VASP agreed within 0.05 eV on a centre and 1 point on a share nine times in ten, but another choice of orbitals often changes a share by 10 to 60% of itself, and typically moves a centre by 0.1 eV, or by 0.3 for an early metal's d and 0.7 for a metal's p."}, "notes": ["Our DFT code projects the states on free atoms' orbitals, made orthogonal by Löwdin's method, and our own script averages over energy, so counts and shares are approximate.", "A shell's centre is the mean energy of the middle 80% of its filled states, over all its element's atoms, and its marks are the means around their 10% and 90% points. Its count includes its share of the bonds, so a formally empty shell has one too.", "What a shell has below the lowest energy that is counted, as in the 2s bands of N, O and F, is left out, so its count can be short.", "Energies are from the valence-band top, and states are counted down to −12 eV, or −17 for Ba 5p. A shell may have gaps between its marks, so its centre is a mean and needn't be a level. Weight in a distant band can pull a mark far out, and the centre too.", "The shares of the highest filled and the lowest empty state are means over any states that are degenerate with them. Those within 0.3 eV can differ, since a flatter band nearby can outweigh that state.", "The rest of the states lies in shells that aren't named, such as most elements' outer s, or in no orbital, as between the atoms. Most metals' empty p shells aren't projected on, so their neighbours' counts and shares take in part of that weight.", "The empty d shell of Ba is projected on for the shares, and not for the counts.", "The d shell of Ba is wide enough to take in part of the neighbours' states, so its weight in the filled states can be too high.", "These states are calculated without spin–orbit coupling, which would split Ba 5p.", "The remaining notes are on the crystal's structure and ground state.", "In a wide-gap oxide of Ti, V, Nb, Ta, Mo or W, the gap in r²SCAN is typically 0 to 15% below the measured edge of absorption, by our tests."], "structure": {"cell": {"a": 5.785, "c": 7.1}, "sites": [["Ba", "1a", 0, 0, 0], ["Ba", "2d", "1/3", "2/3", 0.3331], ["Mg", "1b", 0, 0, 0.5], ["Nb", "2d", "1/3", "2/3", 0.8211], ["O", "3e", 0.5, 0, 0], ["O", "6i", 0.1718, 0.8282, 0.6745]], "relaxed_in": "r²SCAN", "starting_structure": "a measured one from the Crystallography Open Database"}, "values": {"filled_shells": {"Ba 5p": {"electrons_per_atom": 5.9, "centre_eV": -10.3, "lower_mark_eV": -10.6, "upper_mark_eV": -8.9}, "Nb 4d": {"electrons_per_atom": 2.6, "centre_eV": -3.25, "lower_mark_eV": -4.9, "upper_mark_eV": -2.3}, "O 2p": {"electrons_per_atom": 5.1, "centre_eV": -1.83, "lower_mark_eV": -3.9, "upper_mark_eV": -0.4}}, "shares_within_0.3_eV_of_the_valence_band_top_percent": {"O 2p": 97, "Ba 5d": 2, "the rest": 1}, "shares_within_0.3_eV_of_the_conduction_band_bottom_percent": {"Nb 4d": 72, "O 2p": 17, "Ba 5d": 7, "the rest": 4}, "shares_of_the_highest_filled_state_percent": {"O 2p": 99, "the rest": 1}, "shares_of_the_lowest_empty_state_percent": {"Nb 4d": 70, "O 2p": 16, "Ba 5d": 7, "the rest": 6}}, "ground_state": {"method": "r²SCAN", "program": "our DFT code", "energy_above_hull_meV_per_atom": 0, "magnetic_order": "none"}, "notes_on_the_results": {"notes": ["The highest energy at which Ba 5p holds most of the states is −9.97 eV, and the next band begins 5.20 eV above that."]}, "run_times": {"this_property": ["Our DFT code, r²SCAN single point with density of states, 2 runs (15 atoms, 100 k-points, 968-point k-mesh for the density of states): 10 to 16 s each on 16 vCPUs.", "Of these, the runs added for the analysis of the shells used 2.7 vCPU-minutes.", "Of these, the runs added for the analysis of the band edges used 4.3 vCPU-minutes."]}}